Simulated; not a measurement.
{"formula": "LiBaAs", "space_group": "P-6m2", "property": "point defect", "of": {"defect": "K on Ba's site"}, "method": {"name": "HSE06 supercell at one k-point, with the atoms held where r²SCAN+rVV10 left them after a search in PBEsol, and corrected for its size", "program": "VASP 6.6.1, with our DFT code for the band gap and the permittivities, and pydefect 0.10.1 for the correction"}, "notes": ["Charges from +1 to −1 were calculated, in a supercell of 48 atoms whose images lie 11.9 Å apart. There, at one mean-value k-point, away from Γ, VASP relaxed eight defect structures with PBEsol, and then, with r²SCAN+rVV10, the best at each charge that the defect held. A relaxation stops, often at its first step in the second functional, once it is predicted to gain under 4 meV more in the first or 8 meV in the second, and that gain is counted. One that runs out of steps may have up to 50 meV left. The size correction (after Kumagai and Oba) uses a static permittivity of 14 to 31 by axis.", "Only the nearest neighbours are listed, so longer bonds may be left out.", "A shallow level's depth isn't the hybrid's own, since the model takes its mass and permittivity from the study in r²SCAN.", "The remaining notes are on the crystal's structure and ground state.", "A real form can lie above another if it is made at high pressure or temperature. DFT can also misrank two forms, as r²SCAN puts rutile above anatase, and hcp Co above bcc."], "caution": "Some of these results are doubtful; see the notes after them.", "structure": {"cell": {"a": 4.506, "c": 4.571}, "sites": [["Li", "1a", 0, 0, 0], ["Ba", "1d", "1/3", "2/3", 0.5], ["As", "1e", "2/3", "1/3", 0]], "relaxed_in": "r²SCAN+rVV10", "starting_structure": "a calculated one from the Materials Project"}, "values": {"host_band_gap_eV": 1.22, "stable_charges": [0, -1], "transition_levels": [{"charges": "0/-1", "above_valence_band_eV": 0.01, "below_conduction_band_eV": 1.21, "kind": "shallow acceptor"}]}, "ground_state": {"method": "r²SCAN+rVV10", "program": "our DFT code", "energy_above_hull_meV_per_atom": 44, "magnetic_order": "none"}, "notes_on_the_results": {"notes": ["VASP then ran HSE06 on two of the defect's structures and on the perfect cell, with the atoms held. Those are the states that were stable in r²SCAN or might become so, and the hybrid hasn't tested any other charge. The valence-band top is the perfect cell's highest level, moved by r²SCAN's step from its k-point to the true top, and the gap of 1.2 eV is HSE06's by our DFT code.", "As the Fermi level rises through the gap, the defect's charge goes from 0 to −1. (0/−1) is shallow: no deeper state of its hole was found, and a hydrogen-like model with a calculated band mass of 0.25 free-electron masses binds it by roughly 0.01 eV. No positive state was found to be stable in the gap.", "Counting from the valence-band top, the study from r²SCAN+rVV10's energies, in the same gap, has (0/−1) shallow, about 0.01 eV from the valence-band top by a hydrogen-like model.", "At a charge of −1, it has 6 Li at 3.40 Å, 6 As at 3.53 Å and 8 Ba at 4.46 to 4.55 Å, where Ba had 6 Li at 3.46 Å, 6 As at 3.46 Å and 8 Ba at 4.51 to 4.57 Å.", "In HSE06 some of the charge is in a band at a charge of 0, so that state is left out.", "These further numbers aren't settled. A state at a charge of 0 isn't counted, since some of the charge is in a band. If it is counted, then by HSE06's own states, at 0 and −1, (0/−1) lies 0.11 eV inside the valence band. The energy of so spread a hole depends on the cell. At its one k-point, the perfect crystal's highest filled level lies 0.36 eV below the valence-band top, and the hole gains up to 0.10 eV by exchange with itself.", "The remaining notes are on the crystal's structure and ground state.", "The crystal lies 44 meV per atom above another structure of this formula, one built by analogy with a form of LiBaP, in space group P6_3/mmc.", "At its size, the gap in r²SCAN+rVV10 is typically 20 to 40% too narrow, by our tests, and can be under half the real one."], "on_the_method": {"known_error": "Only two deep acceptors' levels were checked, which were 0.06 and 0.13 eV deeper than measured."}}, "run_times": {"this_property": ["Our DFT code, r²SCAN single point, 2 runs (3 atoms): 7 s (5×5×5 k-mesh) and 7 s (8×8×8 k-mesh) on 4 vCPUs (AMD EPYC).", "Our DFT code, r²SCAN single point with band energies, 2 runs (3 atoms, 7×7×7 k-mesh): 7 s (bands at 3 k-points) and 11 s (bands at 133 k-points) on 4 vCPUs (AMD EPYC).", "Our DFT code, HSE06 single point with band energies (3 atoms, 6×6×6 k-mesh, bands at 1 k-point): 21 s on 16 vCPUs (AMD EPYC).", "Our DFT code, r²SCAN single point with band energies (3 atoms, 7×7×7 k-mesh, bands at 4 k-points): 8 s on 4 vCPUs (Intel Xeon).", "Our DFT code, r²SCAN DFPT Γ-point phonons, permittivity and Born charges with their ground state (3 atoms, 7×7×7 k-mesh, further k-points of its own for the field's response): 59 s on 4 vCPUs (Intel Xeon).", "pydefect, finite-size charge corrections, 9 runs: 2 to 3 s each on 4 vCPUs (AMD EPYC), summing to 19 s.", "Its runs, timed or not, include those on the perfect crystal, and the semilocal search for the defect's structures."]}}